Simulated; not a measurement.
{"what": "Modifying a surface, as before an etch: O replaced by 2 F, on bare amorphous Al₂O₃", "coverage": "1 exchange in the cell, which is 0.9 per nm²", "series": "The coverage changes, through 1, 3, 6, 8 and 11 in the cell.", "method": "Plane-wave PAW DFT in our DFT code, with a smooth cutoff centred on 570 eV, a Γ-centred 2×2 mesh, a dipole correction, and Gaussian smearing of 0.02 eV, extrapolated to zero. Slabs and gases were relaxed in r²SCAN+rVV10. RPBE, rev-vdW-DF2 and HSE06 are single points on the r²SCAN+rVV10 structures and lattice, and of those only rev-vdW-DF2 has dispersion. The cell keeps the untreated lattice, so a modified layer can be strained. Energies have no zero-point, thermal or spin–orbit terms, and none is a barrier. Each slab's energy had a search for lower electronic states, spin-polarised ones included (a lighter one in HSE06). Each gas is the lowest of a few shapes, in each functional's own lowest spin, which needn't be the measured ground state.", "starting_surface": "Al₃₆H₆O₅₇, over 110.9 Å². The slab was cut from a glass that the learned potential PET-MAD-S 1.6 quenched from the melt, and that r²SCAN+rVV10 relaxed to zero stress. Its lower part is held, and carries three split water molecules. That potential placed the water, and annealed the slab, and r²SCAN+rVV10 then chose among several forms. This is one patch of 1.1 nm² of one glass, whose sites differ from each other and from other patches'.", "search": "Basin hopping with short anneals, on the learned potentials PET-MAD-XS and PET-MAD-S (1.6), which have no spin, tried 5,030 structures, with the added atoms on the surface, in its bonds and beneath it. The lowest structures with other added elements were also tried here, first on a learned potential. The surface's own atoms could move, but none was added or lost beyond the exchange, which fixes only the net composition. A structure didn't count if a molecule had come off, if two like added atoms had bonded, if one lay among the held atoms, or if it stood over 6 Å above the starting top. DFT calculated 15 of them and relaxed 6, with PET-MAD-S choosing the optimiser's steps. The lowest in this cell needn't be the real surface's form, nor one that it can reach.", "known_errors": "This surface's values haven't been checked against measurements. On elemental metals, r²SCAN+rVV10 overbound 14 measured adatoms by a mean 12% of their bonds (0.41 eV), and RPBE erred by 5%. Against nine measured enthalpies of reactions among main-group gases, the bare electronic energies were off by a mean 2% (0.16 eV) in r²SCAN+rVV10, 8% in RPBE, 5% in rev-vdW-DF2 and 2% in HSE06. Against four of tungsten's fluorides, which also lack spin–orbit coupling, r²SCAN+rVV10 overbound by a mean 7% (0.9 eV). Removal energies haven't been checked against measurements, and aren't etch rates. They can jump by several eV between coverages, with how well the hole heals. Of about 1,600 whose remaining atoms another calculation also reached, a fifth were over 10% lower with the rest in its lowest known form. RPBE's removal energies can be far below the others'. In one test each on Si, TiN and HfO₂, relaxing the slabs in RPBE at its own volume raised them by 1, 5 and 19% (up to 0.65 eV), which closed under a fifth of that difference. A second search, twice as hard and from another seed, ended over 0.05 eV a cell above or below the first in 3 of 78 plain overlayers, and in 33 of 76 rebuilt layers. Those 33 differed by a median 3% of the mean reaction energy (0.04 eV), and four by over 10%. On the same structures and one k-point, VASP differed from our DFT code by a mean 0.7% in both 173 reaction energies (0.01 eV) and 100 removal energies (0.03 eV). Lower structures can still have been missed. A rebuilt layer's shift of levels depends on the structure that its search ended in, which all the methods share. In 76 such layers a second search moved it by a mean 22% (0.24 eV) in r²SCAN+rVV10, and by up to 2 eV, with a change of sign. It moved 78 plain overlayers' shifts by a mean 4%, and seven of those by 0.05 to 0.5 eV.", "doubts": ["Some of these results are doubtful; see the notes after them."], "lowest_structure_in_r²SCAN+rVV10": "Back bonds broken in the cell, besides those of the atoms that were exchanged: 2. Added atoms that lie beneath a neighbour: 1. New bonds among the surface's own atoms: 5 Al–O.", "reaction_energies_eV (negative is downhill)": [{"reaction": "O(surface) + 2 HF(g) → 2 F(surface) + H₂O(g)", "mean_from_the_starting_surface": {"r²SCAN+rVV10": -3.25, "RPBE": -2.41, "rev-vdW-DF2": -2.9, "HSE06": -2.92}, "methods_on_its_sign": "they agree"}, {"reaction": "O(surface) + F₂(g) → 2 F(surface) + 1/2 O₂(g)", "mean_from_the_starting_surface": {"r²SCAN+rVV10": -6.39, "RPBE": -5.44, "rev-vdW-DF2": -5.9, "HSE06": -6.12}, "methods_on_its_sign": "they agree"}], "the_modified_layer": {"about": "All in r²SCAN+rVV10, as means over each group. For the surface's own atoms, two numbers are the values before and after the modification. Bonds are judged by distance. A back bond joins two of the starting surface's atoms, other than H and terminal groups, and counts as broken once it's 25% longer or another atom has gone into it. ICOHP (more negative for a stronger covalent bond, and not a bond energy) and the bond order ICOBI come from our DFT code's own, still provisional projection, and compare only between bonds of the same elements. Bader's charges are left out where their basins are in doubt. Löwdin's depend on the projection, and show only trends.", "added_atoms": [{"atoms": "1 F, bonded to 2 Al", "height_over_those_Å": 0.98, "Bader_charge_e": -0.91, "Löwdin_charge_e": -0.47, "F–Al": {"length_Å": 1.847, "range_Å": [1.8, 1.89], "ICOHP_eV": -4.94, "ICOBI": 0.37}}, {"atoms": "1 F, bonded to 2 Al, with at least one of those over 0.6 Å above it", "height_over_those_Å": -0.3, "Bader_charge_e": -0.93, "Löwdin_charge_e": -0.46, "F–Al": {"length_Å": 1.816, "range_Å": [1.74, 1.89], "ICOHP_eV": -5.01, "ICOBI": 0.35}}], "lowest_and_highest_added_atom_over_the_starting_top_Å": [-3.68, -0.29], "mean_distance_to_the_nearest_like_added_atom_Å": {"F": 6.67}, "the_surface's_atoms": [{"atoms": "4 Al, bonded to 1 F of the added atoms", "rise_Å": -0.28, "Bader_charge_e": [2.58, 2.6], "change_of_Löwdin_charge_e": 0.02, "back_bonds_an_atom": {"before": 4.5, "kept": 3.5, "broken": 0.5, "lost_in_the_exchange": 0.5, "new": {"O": 0.5}}, "kept_back_bonds": {"to": "O", "length_Å": [1.844, 1.823], "ICOHP_eV": [-5.39, -5.68], "ICOBI": [0.491, 0.509]}}], "broken_back_bonds_in_the_cell": 2}, "levels_eV": {"about": "The edges are the highest filled and lowest empty levels on the mesh, from the vacuum over the top face. The whole slab's are often states of its untreated back, so the upper half's take only levels with a third or more of their weight above about the starting slab's middle, and can jump by 1 eV or more as a level crosses that share. They are a thin slab's, which may be surface states, and aren't the bulk's ionisation energy or electron affinity.", "edges": {"r²SCAN+rVV10": {"before": {"whole_slab": [-7.21, -2.87], "upper_half": [-7.21, -2.87]}, "after": {"whole_slab": [-7.07, -2.68], "upper_half": [-7.07, -2.68]}}, "HSE06": {"before": {"whole_slab": [-8.04, -2.64], "upper_half": [-8.04, -2.64]}, "after": {"whole_slab": [-7.88, -2.46], "upper_half": [-7.88, -2.46]}}}, "rise_of_the_vacuum_level_over_the_held_atoms'_potential": {"r²SCAN+rVV10": -0.07, "RPBE": -0.08, "rev-vdW-DF2": -0.07, "HSE06": -0.07}}, "other_structures": {"others_that_r²SCAN+rVV10_relaxed_to_within_0.01_to_0.2_eV_a_cell": 0, "some_with_other_sites_or_bonds (which needn't be the next lowest)": [{"r²SCAN+rVV10_energy_above_this_one_eV_a_cell": 0.23, "added_atoms": "1 F bonded to 1 Al; 1 F bonded to 2 Al. Broken bonds of the surface's own: 1. New ones: 2."}, {"r²SCAN+rVV10_energy_above_this_one_eV_a_cell": 0.26, "added_atoms": "1 F bonded to 1 Al; 1 F bonded to 2 Al. Broken bonds of the surface's own: 0. New ones: 3."}]}, "structure": {"about": "Relaxed in r²SCAN+rVV10, in Cartesian Å, and without its 30 deepest atoms.", "cell": [[10.363, 0.0, 0.0], [-0.074, 10.699, 0.0], [0.0, 0.0, 30.0]], "added": ["F 8.91 6.79 11.80", "F 4.37 3.28 8.41"], "others": ["O 7.39 1.62 11.49", "O 8.78 4.18 11.39", "O 1.11 8.05 11.21", "Al 8.95 2.44 11.04", "O 3.46 9.90 11.04", "Al 7.70 5.56 11.03", "O 6.18 4.50 11.02", "O 3.58 6.75 10.88", "O 6.49 6.92 10.78", "O 9.50 0.75 10.75", "Al 2.72 8.38 10.71", "O 6.30 9.83 10.69", "O 0.72 5.47 10.64", "O 3.45 4.15 10.64", "Al 10.25 7.03 10.62", "Al 6.43 2.80 10.59", "O 4.96 1.80 10.49", "Al 7.89 0.08 10.44", "Al 5.07 5.81 10.40", "Al 4.87 0.00 10.37", "Al 2.41 5.48 10.34", "O 0.19 2.88 10.25", "O 8.57 9.01 9.91", "Al 6.89 8.35 9.88", "Al 9.90 4.44 9.83", "Al 3.56 2.64 9.82", "Al 0.55 1.24 9.66", "O 8.71 5.93 9.53", "O 0.94 10.24 9.44", "O 7.81 2.91 9.38", "O 2.36 1.50 9.33", "Al 10.05 9.18 8.94", "O 2.77 8.54 8.87", "O 0.20 7.46 8.74", "Al 2.59 10.39 8.66", "O 5.22 5.78 8.65", "O 7.30 0.39 8.61", "O 4.46 10.58 8.58", "O 2.45 5.67 8.56", "O 6.31 8.38 8.18", "O 9.85 1.36 8.16", "Al 1.92 7.27 8.06", "Al 8.15 1.84 8.03", "O 10.10 4.59 7.95", "Al 8.90 5.95 7.72", "Al 5.96 10.15 7.72", "Al 4.01 4.95 7.60", "O 9.97 9.60 7.25", "Al 5.88 6.84 7.18", "O 7.27 5.50 7.12", "O 1.94 10.63 6.96", "Al 0.95 4.02 6.78", "Al 0.23 0.58 6.74", "O 4.10 6.63 6.67", "O 2.73 4.05 6.62", "O 7.60 2.53 6.50", "O 9.01 7.10 6.36", "O 1.59 7.61 6.33", "O 0.80 2.33 6.24", "O 5.13 4.17 6.17", "Al 10.31 8.27 6.16", "Al 6.88 4.15 6.11", "O 5.97 10.43 5.97", "O 6.33 7.54 5.53", "O 4.03 1.36 5.51", "Al 2.94 10.63 5.50", "Al 3.14 7.39 5.43", "O 9.39 0.71 5.42"]}, "beyond_DFT": {"method": "The RPA is exact exchange and the random-phase approximation's correlation on PBEsol's orbitals, in our DFT code, as single points without spin on the r²SCAN+rVV10 structures, and rSE adds renormalised single excitations. The slabs have one shifted k-point, or 2×2 where that needed a large correction, and 10 Å or more of vacuum, and the response a cutoff of 200 eV, with our DFT code's own corrections for the mesh and that cutoff. A 2×2 mesh moved three such energies by at most 2%, and six with large corrections by 1 to 22% (about 0.02 eV at most). 400 eV moved three on Si(100) by about 1%. These values haven't been checked against measurements.", "k_mesh": "1×1", "reaction": "O(surface) + 2 HF(g) → 2 F(surface) + H₂O(g)", "mean_from_the_starting_surface_eV": {"RPA": -2.96, "RPA+rSE": -3.15}}, "notes_on_the_results": {"doubts": ["An added atom is bonded to a held one, so the slab is thin for this layer."]}, "run_times": ["r²SCAN+rVV10 relaxation of the starting surface in our DFT code, with other functionals' single points (99 atoms): 1,185 s on 16 vCPUs (Intel Xeon).", "r²SCAN+rVV10 relaxations of a gas in our DFT code, with other functionals' single points, 4 runs (2 to 3 atoms): 143 to 1,851 s each on 8 vCPUs (AMD EPYC).", "relaxations with the treatment undone, on the learned potential PET-MAD-S (1.6): 211 s on 16 vCPUs (Intel Xeon).", "HSE06 single points in our DFT code, from r²SCAN+rVV10's states, 2 runs (99 to 100 atoms): 407 to 577 s each on 32 vCPUs (AMD EPYC 9755, Intel Xeon).", "basin hopping on the learned potentials PET-MAD-XS and PET-MAD-S (1.6), 2 runs (100 atoms): 929 to 1,099 s each on 16 vCPUs (AMD EPYC).", "r²SCAN+rVV10 relaxations of a coverage's candidates in our DFT code, with other functionals' single points (100 atoms): 1,041 s on 16 vCPUs (AMD EPYC).", "relaxations with a learned potential, and not DFT, 2 runs (100 atoms): 1 s each on one shared H100.", "a look for atoms to remove, on the learned potential PET-MAD-S (1.6): 1 s on 16 vCPUs (AMD EPYC).", "the RPA on PBEsol's orbitals, in our DFT code, 3 runs (3 to 100 atoms): 14 to 42 s each on one H100.", "the RPA on PBEsol's orbitals, in our DFT code (2 atoms): 10 s on one H200."]}